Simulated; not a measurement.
{"title": "Electromigration barriers: the Cu vacancy on Cu2Al3(0001)", "crystal": {"formula": "Cu2Al3", "structure": "D513", "space group": "P-3m1 (164)", "r²SCAN conventional cell's edges in Å, and its angles": [4.102, 4.102, 4.992, 90.0, 90.0, 120.0]}, "face": "A bare cut whose top atoms have shifted to the lowest form that was found within its own cell. The learned potentials PET-MAD and PET-OMat searched each of this plane's 5 cuts for such forms, and DFT relaxed their lowest few. Such a form can have a whole layer shifted, or atoms exchanged. Another cut was the lowest before that search, but in deeper slabs this form lies 0.09 J/m² (about 7% of the plane's surface energy) under it in r²SCAN. The lower one is richer in Al, so their order is that for a stoichiometric bulk's chemical potentials at 300 °C, and can reverse in a bulk that is short of Al. There was no search for a wider reconstruction. It has Al outermost. Those cuts are all between whole layers. A face with only part of its top layer wasn't among them, and can be lower.", "method": "Plane-wave PAW DFT, in a periodic slab of 90 atoms, 8.9 Å thick, with its lowest layers held, about 15 Å of vacuum and a dipole correction, at the perfect crystal's lattice at 0 K, with no spin–orbit coupling or zero-point energy. The learned potential PET-MAD proposed the starting structures, and gives none of the values. Structures and vibrations are r²SCAN's, without spin, with 0.25 eV of Gaussian smearing and k-points about 0.26 Å⁻¹ apart. Energies are single points on an interpolated mesh that is twice as fine, extrapolated from 0.15 eV of smearing to none, each with a search for lower electronic and magnetic states at 0.29 Å⁻¹. PBEsol and RPBE take those structures, scaled to their own volumes of the crystal. The smooth cutoff's middle is 450 eV in r²SCAN and 360 eV in the others. The vibrations of form 2 and the saddle of hop 2 were run separately, in 11 minutes on an H100, and aren't among its listed runs.", "lab_check": "This method missed its lab check. The main method differed from 11 measured barriers of a metal's own adatom, on faces of Al, Cu, Ir, Rh and W, by 22% on average (9 too high), and gave no value for 1 more. Our limit for passing is 20%. Vacancies, formation energies and compounds' faces are unchecked.", "our_tests": "In r²SCAN, on pure metals, larger slabs moved 47 defects' easiest barriers on average by 5% of their mean size (0.29 eV at most, and 8 by over 10%), their formation energies by 10% (0.22 eV, and 22), and 39 activation energies by 4% (0.28 eV, and 7). Denser k-points moved barriers and activation energies by under 1% on average, and δD's prefactor by up to twofold. Compounds' faces weren't tested so. A search can miss a lower form or route. ", "about": "As this defect travels it carries 1 Cu atom the other way. A migration barrier is the highest saddle of the lowest route found on which the defect advances without end, over the lowest form that has the same atoms, which needn't lie on that route. How much it carries depends on its number too, so the activation energy adds its formation energy, with atoms taken from or given to the bulk. That is an effective energy at 300 °C, with the chemical potentials that the bulk's single defects set at the exact composition. δD is its number per area in equilibrium, with its vibrations' entropy, times its diffusion coefficient and an atom's volume, on a terrace with no steps or thermal expansion. Neither δD nor the activation energy is given where it forms for under 0.15 eV in this slab, since a face with so cheap a defect wouldn't stay in this form. Rates are from classical harmonic transition-state theory, with the forms in equilibrium with each other, and are poor for barriers under about 0.15 eV. All methods use r²SCAN's vibrations of all the free atoms, in which any mode under 0.7 THz counts as that, but for a saddle's unstable one. Diffusion is that of a walk on the listed hops. A hop with no prefactor of its own takes that of r²SCAN's limiting one, and a form with no vibrations of its own takes the entropy of r²SCAN's lowest. The walk's count of parallel paths can be threefold off. The temperatures stand for a working chip, an accelerated test and the hottest step in making its wiring, at zero pressure. The current's force isn't calculated here. Lengths are in Å, volumes in Å³, charges in e and moments in μB. Directions have three indices. Bader charges are rough, and are left out where the program found their basins unstable. In r²SCAN the Cu vacancy on (0001) rests at 0 K as Al vacancy and Al on Cu's site, which is 0.27 eV lower, and its barrier counts from there.", "search": {"about": "The potential tried hops of near atoms of either element into an empty site, and of two in a chain where one alone fell back. The defect had to stay within about 5 Å across, with at most three further misplaced atoms or empty sites, and no deeper than 1.6 Å. That width left out its displaced neighbours. It sought no saddle over 7 eV. r²SCAN screened the likely hops by single points, and refined the lowest routes by climbing-image elastic bands.", "on the potential": {"forms": 11, "elastic bands": 69}, "in r²SCAN": {"single points": 26, "relaxations": 8, "elastic bands": 8}}, "supercell": [[6.1526, -10.6565, 0.0], [6.1526, 10.6565, 0.0], [0.0, 0.0, 24.0]], "top layers of the clean face, in r²SCAN": {"Al": {"mean Bader charge": 1.35}, "Cu": {"mean Bader charge": -2.72}}, "forms, with energies over each method's lowest": [{"form": 1, "energy, eV": {"r²SCAN": 0.0, "PBEsol": 0.0, "RPBE": 0.0}, "in r²SCAN": {"parts": [{"part": "Al vacancy", "site's depth under the top": 0.0, "neighbours": {"Al": "1 at 2.21, 1 at 2.77, 2 at 2.84", "Cu": "2 at 2.52"}, "neighbours in the perfect cell": {"Cu": "3 at 2.45", "Al": "3 at 2.78"}}, {"part": "Al on Cu's site", "site's depth under the top": 0.6, "neighbours": {"Al": "2 at 2.60, 2 at 2.65, 2 at 2.78"}}], "the parts' distances from each other, from an antisite's lattice site": [2.45], "structure": {"elements, in order": "Al18Cu18Al36Cu17", "positions": [[0.0, 0.0, 7.297], [2.0509, 1.1841, 9.0453], [2.0509, 3.5522, 7.297], [4.1017, 4.7362, 9.0453], [4.1017, 7.1044, 7.297], [6.1526, 8.2884, 9.0453], [2.0509, -3.5522, 7.297], [4.1017, -2.3681, 9.0453], [4.1017, 0.0, 7.297], [6.1526, 1.1841, 9.0453], [6.1526, 3.5522, 7.297], [8.2034, 4.7362, 9.0453], [4.1017, -7.1044, 7.297], [6.1526, -5.9203, 9.0453], [6.1526, -3.5522, 7.297], [8.2034, -2.3681, 9.0453], [8.2034, 0.0, 7.297], [10.2543, 1.1841, 9.0453], [2.0509, 1.1841, 6.5], [4.1017, 2.3681, 8.0941], [4.1017, 4.7362, 6.5], [6.1526, 5.9203, 8.0941], [6.1526, 8.2884, 6.5], [2.0509, -1.1841, 8.0941], [4.1017, -2.3681, 6.5], [6.1526, -1.1841, 8.0941], [6.1526, 1.1841, 6.5], [8.2034, 2.3681, 8.0941], [8.2034, 4.7362, 6.5], [4.1017, -4.7362, 8.0941], [6.1526, -5.9203, 6.5], [8.2034, -4.7362, 8.0941], [8.2034, -2.3681, 6.5], [10.2543, -1.1841, 8.0941], [10.2543, 1.1841, 6.5], [6.1526, -8.2884, 8.0941], [4.1017, 2.3632, 10.6141], [0.0001, 0.0032, 12.3037], [4.1017, -2.3465, 13.9559], [4.1016, 0.1772, 15.1367], [6.1516, 5.9226, 10.6257], [2.0679, 3.5538, 12.289], [6.2131, 1.2261, 13.9226], [6.1627, 5.9405, 15.3897], [2.053, -1.1803, 10.626], [4.1017, 7.0748, 12.3135], [8.2375, 4.7616, 13.9631], [1.9393, -1.2232, 15.4951], [6.1504, -1.1804, 10.626], [2.0586, -3.5418, 12.3108], [6.1184, -5.8949, 13.9632], [6.2642, -1.2233, 15.495], [8.201, 2.3681, 10.6289], [4.1016, 0.0071, 12.3626], [8.2147, -2.3654, 13.9405], [8.2374, 2.3697, 15.4254], [4.1017, -4.7356, 10.6399], [6.1354, 3.5538, 12.2889], [10.2543, 1.1997, 13.9462], [4.1017, -4.709, 15.4397], [8.2043, -4.7339, 10.6258], [4.1017, -7.104, 12.3128], [1.9901, 1.2262, 13.9226], [8.1932, -4.716, 15.3897], [10.2542, -1.1855, 10.6096], [6.1448, -3.5418, 12.3109], [4.1017, 4.6999, 13.9446], [10.2543, -1.1816, 15.4287], [6.1549, -8.2884, 10.6289], [8.2032, 0.0032, 12.3037], [6.1413, 8.2912, 13.9407], [6.1183, -8.2868, 15.4256], [2.0643, 1.1819, 11.4582], [4.1017, 4.73, 11.4492], [6.1945, 3.5758, 14.7354], [6.1483, 8.2899, 11.4601], [2.0597, -3.5344, 14.7703], [4.1017, -2.3513, 11.4613], [6.1437, -3.5344, 14.7704], [6.139, 1.1819, 11.4582], [8.2305, 0.0059, 14.7697], [8.1912, 4.7336, 11.4698], [4.1016, -7.0836, 14.777], [6.1648, -5.923, 11.4699], [2.0088, 3.5759, 14.7355], [8.2077, -2.3667, 11.46], [4.1017, 7.1041, 14.7803], [10.2542, 1.186, 11.4547], [-0.0271, 0.006, 14.7697]]}}}, {"form": 2, "energy, eV": {"r²SCAN": 0.12, "PBEsol": 0.09, "RPBE": 0.2}, "in r²SCAN": {"parts": [{"part": "Al vacancy", "site's depth under the top": 0.0}, {"part": "Cu vacancy", "site's depth under the top": 0.6}, {"part": "Al on Cu's site", "site's depth under the top": 0.6}, {"part": "Cu adatom", "height over the top": -2.18, "straight beneath": "Al, 2.7 down", "neighbours": {"Al": "1 at 2.54, 3 at 2.57, 2 at 2.63, 1 at 2.70, 1 at 2.78", "Cu": "1 at 2.78, 1 at 2.90, 1 at 2.92, 1 at 2.99"}}], "the parts' distances from each other, from an antisite's lattice site": [2.45, 2.45, 2.18, 4.1, 2.87, 2.77], "its vibrations' entropy over form 1's, in k": 2.0, "its share of these defects at 300 °C": 0.57}}, {"form": 3, "energy, eV": {"r²SCAN": 0.27, "PBEsol": 0.14, "RPBE": 0.3}, "in r²SCAN": {"parts": [{"part": "Cu vacancy", "site's depth under the top": 0.6}]}}, {"form": 4, "energy, eV": {"r²SCAN": 0.74, "PBEsol": 0.81, "RPBE": 0.62}, "in r²SCAN": {"parts": [{"part": "Al vacancy", "site's depth under the top": 0.0}, {"part": "Al vacancy", "site's depth under the top": 0.0}, {"part": "Al on Cu's site", "site's depth under the top": 0.6}, {"part": "Al adatom", "height over the top": 0.86, "straight beneath": "Al, 2.6 down", "neighbours": {"Al": "1 at 2.52, 2 at 2.58", "Cu": "2 at 2.70"}}], "the parts' distances from each other, from an antisite's lattice site": [4.1, 2.45, 2.56, 2.45, 2.56, 2.88]}}], "hops, with energies likewise": [{"hop": 1, "from form": 1, "to form": 2, "moves": ["Cu goes 2.89 Å, from Cu's site to off the sites"], "saddle, eV": {"r²SCAN": 0.87, "PBEsol": 0.76, "RPBE": 0.69}}, {"hop": 2, "from form": 1, "to form": 4, "moves": ["Al goes 2.58 Å, from Al's site to off the sites"], "saddle, eV": {"r²SCAN": 0.84, "PBEsol": 0.86, "RPBE": 0.7}, "r²SCAN Vineyard prefactor from form 1, THz": 9.7}, {"hop": 3, "from form": 2, "to form": 2, "moves": ["Al goes 3.76 Å, from Cu's site to Cu's site"], "saddle, eV": {"r²SCAN": 1.23, "PBEsol": 0.97, "RPBE": 1.15}, "r²SCAN Vineyard prefactor from form 1, THz": 1800.0}], "directions": {"in any direction": {"the hops in one period of r²SCAN's route, each in some orientation and sense": [3, 1, 2, 2, 1], "limiting hop": {"r²SCAN": 3, "PBEsol": 3, "RPBE": 3}, "migration barrier, eV": {"r²SCAN": 1.23, "PBEsol": 0.97, "RPBE": 1.15, "spread": "0.25 eV, or 23% of their mean size"}, "each method's limiting saddle over the plain Cu vacancy on (0001), eV": {"r²SCAN": 0.95, "PBEsol": 0.83, "RPBE": 0.85}, "activation energy, with its formation, eV": {"r²SCAN": 1.87, "PBEsol": 1.7, "RPBE": 1.68, "spread": "0.19 eV, or 11% of their mean size"}, "rates": {"r²SCAN unstable mode, i THz": 1.3, "r²SCAN Vineyard prefactor from form 1, in the fixed cell, THz": 1800.0, "doubt": "This prefactor is over a hundred times our hops' median. Higher saddles tend to have larger ones, as they soften more of the vibrations. We haven't tested whether the harmonic approximation holds there, so these rates may be far off.", "log10 of the passages over one such saddle each way, per second, over the number of defects in the lowest form": {"100 °C": {"r²SCAN": -1.3, "PBEsol": 2.1, "RPBE": -0.2, "spread": 3.4}, "300 °C": {"r²SCAN": 4.5, "PBEsol": 6.7, "RPBE": 5.2, "spread": 2.2}, "400 °C": {"r²SCAN": 6.1, "PBEsol": 8.0, "RPBE": 6.7, "spread": 1.9}}}, "log10 of the defect's own diffusion coefficient at 300 °C, in cm²/s": {"r²SCAN": -11.0, "PBEsol": -10.5, "RPBE": -10.0}, "log10 of δD, in cm³/s": {"100 °C": {"r²SCAN": -32.4, "PBEsol": -31.2, "RPBE": -29.9, "spread": 2.5}, "300 °C": {"r²SCAN": -23.6, "PBEsol": -23.7, "RPBE": -22.0, "spread": 1.7}, "400 °C": {"r²SCAN": -21.3, "PBEsol": -21.6, "RPBE": -19.8, "spread": 1.8}}, "limiting saddle, in r²SCAN": {"moving atoms": [{"element": "Al", "off the straight line": 1.18, "neighbours": {"Cu": "1 at 2.46, 1 at 2.61", "Al": "1 at 2.72, 2 at 2.90"}, "Bader charge": 0.47}], "structure": {"elements, in order": "Al18Cu18Al36Cu17", "positions": [[0.0, 0.0, 7.297], [2.0509, 1.1841, 9.0453], [2.0509, 3.5522, 7.297], [4.1017, 4.7362, 9.0453], [4.1017, 7.1044, 7.297], [6.1526, 8.2884, 9.0453], [2.0509, -3.5522, 7.297], [4.1017, -2.3681, 9.0453], [4.1017, 0.0, 7.297], [6.1526, 1.1841, 9.0453], [6.1526, 3.5522, 7.297], [8.2034, 4.7362, 9.0453], [4.1017, -7.1044, 7.297], [6.1526, -5.9203, 9.0453], [6.1526, -3.5522, 7.297], [8.2034, -2.3681, 9.0453], [8.2034, 0.0, 7.297], [10.2543, 1.1841, 9.0453], [2.0509, 1.1841, 6.5], [4.1017, 2.3681, 8.0941], [4.1017, 4.7362, 6.5], [6.1526, 5.9203, 8.0941], [6.1526, 8.2884, 6.5], [2.0509, -1.1841, 8.0941], [4.1017, -2.3681, 6.5], [6.1526, -1.1841, 8.0941], [6.1526, 1.1841, 6.5], [8.2034, 2.3681, 8.0941], [8.2034, 4.7362, 6.5], [4.1017, -4.7362, 8.0941], [6.1526, -5.9203, 6.5], [8.2034, -4.7362, 8.0941], [8.2034, -2.3681, 6.5], [10.2543, -1.1841, 8.0941], [10.2543, 1.1841, 6.5], [6.1526, -8.2884, 8.0941], [4.1047, 2.3665, 10.4888], [0.0134, 0.0005, 12.3058], [4.1097, -2.5052, 13.9407], [4.1121, 2.3624, 15.5696], [6.1504, 5.9091, 10.6202], [1.9636, 3.6026, 12.2709], [6.0911, 1.2196, 14.0862], [6.179, 5.8522, 15.2035], [2.0594, -1.1766, 10.6202], [4.108, 7.0925, 12.3058], [8.326, 4.7978, 13.9408], [2.123, -1.173, 15.2033], [6.1417, -1.164, 10.644], [2.0289, -3.5396, 12.2883], [6.1603, -5.9248, 13.9622], [6.1175, -1.2055, 15.1931], [8.1806, 2.3675, 10.6441], [4.0838, -0.1238, 12.5215], [8.2464, -2.3879, 13.9413], [8.2044, 2.4092, 15.1933], [4.0986, -4.7345, 10.6317], [6.2508, 3.6296, 12.5214], [10.2929, 1.1568, 13.9413], [4.1532, -4.766, 15.5362], [8.2136, -4.7343, 10.6228], [4.1201, -7.1251, 12.3095], [2.0019, 1.1943, 13.9663], [8.1966, -4.7397, 15.4402], [10.2542, -1.184, 10.6092], [6.1797, -3.5578, 12.3095], [4.0683, 4.7736, 13.9662], [10.2516, -1.1825, 15.4657], [6.156, -8.2982, 10.6229], [8.1845, 0.0109, 12.2982], [6.1361, 8.2979, 13.9405], [6.1522, -8.2808, 15.4403], [2.0965, 1.1846, 11.481], [4.124, 4.6966, 11.481], [4.0798, 2.3808, 12.9576], [6.1496, 8.2901, 11.4514], [2.0683, -3.5623, 14.7812], [4.1071, -2.3673, 11.4693], [6.1688, -3.5724, 14.7832], [6.0954, 1.217, 11.5382], [8.1929, 0.0061, 14.7533], [8.2053, 4.7311, 11.4693], [4.1273, -7.1083, 14.7832], [6.1352, -5.9103, 11.4514], [2.0929, 3.5279, 14.7855], [8.2079, -2.3635, 11.4561], [4.1143, 7.1011, 14.7878], [10.2526, 1.1779, 11.4561], [0.0091, -0.0093, 14.7878]]}}}}, "for reference, copper's vacancy on (111), calculated alike": {"migration barrier, eV": {"r²SCAN": 0.74, "PBEsol": 0.75, "RPBE": 0.63}, "activation energy, with its formation, eV": {"r²SCAN": 1.61, "PBEsol": 1.68, "RPBE": 1.35}}, "doubts": ["Some of these results are doubtful; see the notes after them."], "notes_on_the_results": {"doubts": ["In r²SCAN the Al adatom on (0001) forms for under 0.15 eV, so in equilibrium this face wouldn't stay in this form.", "In r²SCAN the Cu adatom on (0001) forms for under 0.15 eV, so in equilibrium this face wouldn't stay in this form."]}, "run_times": ["r²SCAN relaxation of the crystal, and its stresses in each functional, in the DFT code (5 atoms): 95 s on 16 vCPUs (AMD EPYC).", "r²SCAN relaxation of the clean face in the DFT code (10 atoms): 10 s on 16 vCPUs (Intel Xeon).", "r²SCAN relaxation, 9 runs (89 to 90 atoms): 8 to 14 s each on one H100.", "r²SCAN single point, with a search for lower electronic states, in the DFT code, 12 runs (89 to 90 atoms): 20 to 28 s each on one H100.", "PBEsol single point, with a search for lower electronic states, in the DFT code, 12 runs (89 to 90 atoms): 13 to 25 s each on one H100.", "RPBE single point, with a search for lower electronic states, in the DFT code, 12 runs (89 to 90 atoms): 14 to 31 s each on one H100.", "r²SCAN vibrations in the DFT code (90 atoms): 19 s on one H100.", "search for forms and paths on a learned potential, 2 runs (89 atoms): 620 to 694 s each on 16 vCPUs (AMD EPYC).", "r²SCAN single points on proposed structures in the DFT code, 5 runs (89 atoms): 10 to 21 s each on one H100.", "r²SCAN climbing-image elastic band in the DFT code, 8 runs (89 atoms): 22 to 47 s each on one H100.", "r²SCAN vibrations, for some of the atoms, in the DFT code, 10 runs (89 atoms): 68 to 91 s each on one H100."]}